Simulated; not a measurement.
{"formula": "Fe2Co", "space_group": "Cmcm", "property": "Bader charges", "method": {"name": "r²SCAN, with Bader's analysis of the density", "program": "our DFT code", "known_error": "In our tests on over 100 crystals, our DFT code's and VASP's mean charges of an element differed by 0.01 e in the median, and by about 0.3 e at most, in perchlorates, where our DFT code's match a calculation with all the electrons."}, "notes": ["Sites are numbered by element in the order of the structure's list, and are given only where an element's atoms differ by 0.05 e or more.", "A Bader charge is not an oxidation state: in a salt it's usually smaller, and in an alloy it also counts how the atoms share the space.", "Our own script averages the atoms' charges, and gives any maximum of the density on a bond between two like atoms of a non-metal or metalloid to those atoms.", "Electrons between the atoms, as in an electride, count as an atom's unless the density has a maximum there.", "The remaining notes are on the crystal's structure and ground state.", "r²SCAN can give a metal moments that are too large, or that the real one lacks, and can choose the wrong order."], "values": {"mean_charges_e": {"Fe": 0.13, "Co": -0.26}, "charges_of_unlike_sites_e": {"Fe1": 0.2, "Fe2": 0.06}, "mean_basin_volumes_Å3": {"Fe": 11.3, "Co": 11.9}}, "structure": {"cell": {"a": 2.832, "b": 12.143, "c": 4.01}, "sites": [["Fe", "4c", 0, 0.0824, 0.25], ["Fe", "4c", 0, 0.753, 0.25], ["Co", "4c", 0, 0.4173, 0.25]], "relaxed_in": "r²SCAN", "starting_structure": "a calculated one from the Alexandria database"}, "ground_state": {"method": "r²SCAN", "program": "our DFT code", "energy_above_hull_meV_per_atom": 0, "magnetic_order": "ferromagnetic"}, "run_times": {"this_property": ["Our DFT code, r²SCAN single point with Bader charges (6 atoms, 1,296 k-points, spin-polarised): 71 s on 4 vCPUs (AMD EPYC)."]}}